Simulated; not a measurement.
{"subject": "Diffusion of one Rh adatom on Cu(100)", "series": ["Adatoms on Cu(100), in which the adatom changes", "Rh adatoms on metals' fcc (100) faces, in which the substrate's metal changes"], "substrate": "The cell has Cu₈₀ and one adatom, in 10.07 × 10.07 Å at 90°, and is 22.6 Å high. It was cut from the fcc crystal (a = 3.561 Å in r²SCAN+rVV10), with close-packed rows along x, and its lowest 32 atoms are held. The clean slab was relaxed in each semilocal method, also from one random shake, which found nothing lower by over 0.02 eV. No other reconstruction was tried, whatever the real face does.", "method": {"r²SCAN+rVV10": "Plane-wave PAW in the DFT code, with a cutoff of 450 eV (the middle of a smooth one), 3 × 3 k-points centred on Γ, Gaussian smearing of 0.15 eV extrapolated to zero, and a dipole correction. Spin is collinear, with a free moment. Each site and saddle is converged to 0.03 eV/Å on DFT's own forces, and each saddle's DFT curvature along its path is negative or nearly zero, unless a doubt says otherwise. Forces had an SCF tolerance of 1e-6 eV an atom, which is looser than the default. Each energy had the default, and the program's search for lower electronic states.", "PBEsol": "Converged in the same way at its own lattice constant (+0.1%), with a cutoff of 420 eV. Its points began at r²SCAN+rVV10's, and it had no search of its own for other sites or paths.", "RPBE": "Converged in the same way at its own lattice constant (+3.2%), with a cutoff of 420 eV. Its points began at r²SCAN+rVV10's, and it had no search of its own for other sites or paths.", "search": "The learned potential PET-MAD-S v1.6.0, corrected to this case's 13 r²SCAN+rVV10 points, proposed the structures. From 5 unlike places it found 1 site and traced 1 path between sites, and 2 exchanges with one surface atom, of which DFT followed the lowest if it came within about 0.6 eV of the hops. Every energy here is DFT's, but which sites a saddle joins, and the stability of each point in other directions, rest on that corrected potential.", "left_out": "The energies have no zero-point or thermal part, and no spin–orbit coupling. The cell is neutral, and the surface has no defects but those named."}, "known_errors": ["Against 87 measured barriers on flat faces, mostly of metals, r²SCAN+rVV10's median error is 26% (0.08 eV), more often too high than too low, which misses our mark of 20%. Between cases that share an adatom or a substrate and differ by over 0.1 eV, it has the right order in 169 of 186 pairs, with a mean error of 47% of the mean difference. The measurements have errors too, and those of different laboratories sometimes differ severalfold. On the 67 that all three have, the median errors are 25% in r²SCAN+rVV10, 26% in PBEsol and 19% in RPBE.", "Against 26 measured adsorption energies of metal atoms, nearly all on metals, r²SCAN+rVV10's median error is 26% (0.53 eV; always guessing the measured median gives 15%), and it binds too strongly in 21. That misses our mark of 10%.", "A harder search from other starts, begun on another potential, was made for 24 random cases of this sort. It changed none of 31 barriers by over 0.03 eV, and 2 more had a value in only one of the searches. Rearranged structures are only met by chance, and it met one over 0.1 eV below the usual search's lowest in 1 of those cases. In one its lowest site was 1.6 eV (20%) higher.", "In 15 random cases on flat metals, two more layers with a finer k-mesh and more vacuum changed barriers by a mean of 0.01 eV (2% of their mean size) and at most 0.03 eV, and adsorption energies by a mean of 0.04 eV (1% or less of their mean size) and at most 0.14 eV. In 1 case the larger cell gave no barrier. In one more the two cells' lowest sites were unlike structures, 2.8 eV apart.", "In 11 random cases on flat metals, a wider cell changed barriers by a mean of 0.01 eV (3% of their mean size) and at most 0.07 eV, and adsorption energies by a mean of 0.04 eV (1% of their mean size) and at most 0.11 eV. In one more the two cells' lowest sites were unlike structures, 1.1 eV apart."], "meanings": "An adsorption energy is from the clean slab and the free atom, and is negative where the atom binds. A barrier for hopping is the highest saddle on the lowest route that was found from the adatom's lowest site to a copy of it, less that site's energy. A structure counts as rearranged, and not as a site, if an atom of the slab has left its place, or if the adatom lies over 2 Å below where it would touch the slab from above (by covalent radii). In an exchange the adatom takes a surface atom's place, and that atom becomes the adatom. Its barrier also counts from the lowest site.", "energies_eV": {"barrier for hopping, in the easiest direction": {"r²SCAN+rVV10": 0.894, "PBEsol": 0.974, "RPBE": 0.873}, "barrier for exchange with a surface atom": {"r²SCAN+rVV10": 0.804, "PBEsol": 0.783, "RPBE": 0.69}, "adsorption energy": {"r²SCAN+rVV10": -4.096, "PBEsol": -4.863, "RPBE": -3.547}}, "agreement_between_methods": ["The barrier for hopping spans 0.101 eV among these 3 methods, or 11% of their mean size.", "The adsorption energy spans 1.316 eV among these 3 methods, or 32% of their mean size.", "Of the easiest hop and exchange, exchange is lower in r²SCAN+rVV10, PBEsol and RPBE.", "They agree on the sign of each energy that more than one of them gives."], "rates_per_second": {"about": "At 25, 100, 250 and 400 °C, for crossing one copy of that saddle from the site that its barrier counts from, by transition-state theory with no tunnelling or recrossing. Every method takes r²SCAN+rVV10's prefactors, which treat the adatom alone, on a held slab, as a quantum harmonic oscillator. The prefactors haven't been checked against measurements, and an error of 0.1 eV in a barrier changes a rate 49-fold at 25 °C and 5.6-fold at 400 °C.", "hopping, in the easiest direction": {"prefactor": "4.2e12, 4.2e12, 4.2e12, 4.2e12 (from vibrations of 3.9, 3.9 and 5.2 THz at the site, and 3.8 and 5.2 THz across the saddle)", "r²SCAN+rVV10": "3.3e-3, 3.5e0, 1.0e4, 8.4e5", "PBEsol": "1.5e-4, 2.9e-1, 1.7e3, 2.1e5", "RPBE": "7.4e-3, 6.8e0, 1.6e4, 1.2e6", "fastest_over_slowest": "51, 23, 9.4, 5.7"}, "exchange with a surface atom": {"prefactor": "4.2e12, 4.2e12, 4.2e12, 4.2e12 (assumed to be that for hopping in the easiest direction, so these rates may be tenfold off or more)", "r²SCAN+rVV10": "1.1e-1, 5.8e1, 7.5e4, 4.0e6", "PBEsol": "2.5e-1, 1.1e2, 1.2e5, 5.7e6", "RPBE": "9.2e0, 2.0e3, 9.4e5, 2.8e7", "fastest_over_slowest": "85, 35, 13, 7.1"}}, "routes_in_r²SCAN+rVV10": {"barrier for hopping, in the easiest direction": "Routes of this height span the whole plane. On the corrected potential one of them has 1 move, of 2.5 Å, and advances by (0.0, 2.5) Å.", "barrier for exchange with a surface atom": "On the corrected potential the Cu atom that is pushed out ends 3.6 Å from where the adatom was."}, "sites_and_saddles_in_r²SCAN+rVV10": {"lowest site": {"place": "a fourfold hollow", "nearest_neighbours_A": "4 Cu at 2.40", "height_over_the_clean_slab's_outermost_atom_A": 1.56, "most_displaced_atom_of_the_slab": "Cu, by 0.09 Å", "adatom's_Bader_charge_e": -0.3, "adatom's_Hirshfeld_moment_muB": 0.0, "change_in_the_work_function_eV": -0.15, "atoms_around_the_adatom_A": "Rh 0.00 0.00 0.00; Cu 1.32 -1.32 -1.52; Cu -1.32 -1.32 -1.52; Cu -1.32 1.32 -1.52; Cu 1.32 1.32 -1.52; Cu 0.00 0.00 -3.22; Cu 0.00 -2.51 -3.28; Cu -2.51 0.00 -3.28; Cu 0.00 2.51 -3.28; Cu 2.52 0.00 -3.28"}, "saddle of the hop": {"energy_over_the_lowest_site_eV": 0.894, "place": "a bridge", "nearest_neighbours_A": "2 Cu at 2.32", "height_over_the_clean_slab's_outermost_atom_A": 1.73, "most_displaced_atom_of_the_slab": "Cu, by 0.18 Å", "adatom's_Bader_charge_e": -0.15, "adatom's_Hirshfeld_moment_muB": 1.11, "cell's_moment_muB": 0.99, "change_in_the_work_function_eV": -0.21, "adatom's_rough_share_of_the_motion_along_the_path": 0.91, "atoms_around_the_adatom_A": "Rh 0.00 0.00 0.00; Cu -1.40 0.00 -1.85; Cu 1.40 0.00 -1.85; Cu 1.24 -2.46 -1.65; Cu -1.24 2.46 -1.65; Cu -1.24 -2.46 -1.65; Cu 1.24 2.46 -1.65; Cu 0.00 -1.27 -3.48; Cu 0.00 1.27 -3.48; Cu -3.81 0.00 -1.76; Cu 3.81 0.00 -1.76"}, "saddle of the exchange": {"energy_over_the_lowest_site_eV": 0.804, "nearest_neighbours_A": "3 Cu at 2.33, 1 Cu at 2.56, 1 Cu at 2.63", "height_over_the_clean_slab's_outermost_atom_A": 0.99, "most_displaced_atom_of_the_slab": "Cu, by 1.40 Å, with its neighbours 1 Cu at 2.25, 1 Cu at 2.26, 1 Rh at 2.33, 1 Cu at 2.48, 1 Cu at 2.51 Å", "adatom's_Bader_charge_e": -0.32, "adatom's_Hirshfeld_moment_muB": 0.0, "change_in_the_work_function_eV": 0.06, "adatom's_rough_share_of_the_motion_along_the_path": 0.43, "atoms_around_the_adatom_A": "Rh 0.00 0.00 0.00; Cu 1.88 -0.95 -0.99; Cu -0.95 1.88 -0.99; Cu -1.64 -1.64 -0.20; Cu 1.68 1.68 -0.93; Cu 0.38 0.38 -2.58; Cu -2.08 0.43 -2.64; Cu 0.43 -2.08 -2.65; Cu -0.70 -3.53 -0.99; Cu -3.53 -0.70 -0.99; Cu -2.05 -2.05 -2.63; Cu -3.40 1.76 -1.00; Cu 1.76 -3.40 -1.00; Cu 2.92 0.43 -2.73; Cu 0.43 2.92 -2.73"}, "end of the exchange": {"nearest_neighbours_A": "1 Cu at 2.44, 2 Cu at 2.53, 1 Cu at 2.54, 3 Cu at 2.55, 2 Cu at 2.59", "height_over_the_clean_slab's_outermost_atom_A": 0.08, "most_displaced_atom_of_the_slab": "Cu, by 2.47 Å, with its neighbours 1 Cu at 2.38, 2 Cu at 2.42, 1 Rh at 2.44 Å", "place": "in the place of the atom that it pushed out", "adatom's_Bader_charge_e": -0.4, "adatom's_Hirshfeld_moment_muB": 0.0, "change_in_the_work_function_eV": -0.07, "atoms_around_the_adatom_A": "Rh 0.00 0.00 0.00; Cu -1.33 -1.33 1.55; Cu 2.53 -0.02 -0.07; Cu -0.02 2.53 -0.07; Cu 1.25 1.25 -1.83; Cu 1.24 -1.28 -1.81; Cu -1.28 1.24 -1.81; Cu -1.28 -1.28 -1.80; Cu -0.01 -2.59 -0.03; Cu -2.59 -0.01 -0.03; Cu 2.49 2.49 -0.08; Cu 2.50 -2.53 -0.07; Cu -2.53 2.50 -0.07; Cu -0.02 -0.02 -3.60; Cu -2.57 -2.57 -0.05"}}, "clean_surface": {"work_function_eV": {"r²SCAN+rVV10": 4.6, "PBEsol": 4.63, "RPBE": 4.31}, "top_layer's_d_band_centre_from_the_Fermi_level_eV": {"r²SCAN+rVV10": {"Cu": -2.51}}}, "free_atom": {"moment_muB": {"r²SCAN+rVV10": 3.0, "PBEsol": 3.0, "RPBE": 3.0}}, "run_times": ["r²SCAN+rVV10 relaxation of a bulk metal in the DFT code (1 atoms): 8 s on 8 vCPUs (AMD EPYC).", "r²SCAN+rVV10 relaxation of a clean slab (80 atoms): 375 s on 16 vCPUs (AMD EPYC).", "search for sites and paths on the learned potential PET-MAD-S v1.6.0 (81 atoms): 183 s on 8 vCPUs (AMD EPYC).", "r²SCAN+rVV10 single points that steer the search in the DFT code, 3 runs (81 atoms): 277 to 1,130 s each on 16 vCPUs (AMD EPYC, Intel Xeon).", "search for sites and paths on the learned potential PET-MAD-S v1.6.0, corrected to the DFT points so far, 2 runs (81 atoms): 307 to 461 s each on 8 vCPUs (AMD EPYC).", "r²SCAN+rVV10 points that settle a minimum, and its search for lower states, in the DFT code, 2 runs (81 atoms): 521 to 1,707 s each on 16 vCPUs (AMD EPYC, Intel Xeon).", "r²SCAN+rVV10 points that settle a saddle, and its search for lower states, in the DFT code, 2 runs (81 atoms): 1,156 to 1,437 s each on 16 vCPUs (AMD EPYC 9755, Intel Xeon).", "r²SCAN+rVV10 single point of a clean slab, with the search for lower states, in the DFT code (80 atoms): 395 s on 16 vCPUs (AMD EPYC).", "r²SCAN+rVV10 states of a free atom in the DFT code (1 atoms): 35 s on 8 vCPUs (AMD EPYC).", "r²SCAN+rVV10 single points for the adatom's vibrations in the DFT code, 2 runs (81 atoms): 275 to 892 s each on 16 vCPUs (Intel Xeon).", "PBEsol relaxation of a bulk metal in the DFT code (1 atoms): 7 s on 8 vCPUs (AMD EPYC).", "PBEsol relaxation of a clean slab, 2 runs (80 atoms): 21 to 191 s each on 16 vCPUs (AMD EPYC).", "PBEsol single point of a clean slab, with the search for lower states, in the DFT code (80 atoms): 195 s on 16 vCPUs (AMD EPYC).", "PBEsol states of a free atom in the DFT code (1 atoms): 15 s on 8 vCPUs (AMD EPYC).", "PBEsol points that settle a minimum, and its search for lower states, in the DFT code (81 atoms): 905 s on 16 vCPUs (Intel Xeon).", "PBEsol points that settle a saddle, and its search for lower states, in the DFT code, 2 runs (81 atoms): 545 to 771 s each on 16 vCPUs (Intel Xeon, Intel Xeon 6975P-C).", "RPBE relaxation of a bulk metal in the DFT code (1 atoms): 6 s on 8 vCPUs (AMD EPYC).", "RPBE relaxation of a clean slab, 2 runs (80 atoms): 19 to 221 s each on 16 vCPUs (AMD EPYC).", "RPBE single point of a clean slab, with the search for lower states, in the DFT code (80 atoms): 235 s on 16 vCPUs (AMD EPYC).", "RPBE states of a free atom in the DFT code (1 atoms): 13 s on 8 vCPUs (AMD EPYC).", "RPBE points that settle a minimum, and its search for lower states, in the DFT code (81 atoms): 495 s on 16 vCPUs (Intel Xeon).", "RPBE points that settle a saddle, and its search for lower states, in the DFT code, 2 runs (81 atoms): 519 to 894 s each on 16 vCPUs (AMD EPYC, Intel Xeon)."]}